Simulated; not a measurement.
{"material": "amorphous Ge₅S₄₈Te₄₇", "nominal_atomic_percent": {"Ge": 5.0, "S": 48.0, "Te": 47.0}, "how_its_cells_were_made": "A learned potential (a NEP) cooled 6 melts of about 100 atoms (starting temperature 1200 K) at 0.7 K/ps, under 0.3 GPa, and another, PET-MAD, annealed them. VASP, in r²SCAN+rVV10 without spin, then relaxed each glass's atoms and volume at 0 K. The melts were cooled under a load, which was chosen to bring six trial glasses near their measured densities. So fast a quench leaves more disorder than a real glass has, and the composition may really crystallise or unmix.", "cells": 6, "density": {"method": "The volume that VASP's r²SCAN+rVV10 gave after the learned potential's quench.", "known_error": "It was about 4% under the measured density in 32 chalcogenide glasses and films.", "g_per_cm3": 4.26}, "thermal_conductivity": {"method": "Calculated by the harmonic theory of Allen and Feldman, in r²SCAN+rVV10 without spin, by our plane-wave PAW DFT code. That relaxed each cell's atoms again at its volume, to 0.003 eV/Å, and found its force constants by perturbation theory, at 300 eV and Γ. They were interpolated to 4×4×4 wavevectors, with the long-ranged forces of the Born charges. Those forces are left out in cells 1, 4, 5 and 6, where the filled and empty levels at that k-point, which may be a defect's, lie within 0.5 eV, and the levels there are smeared by 0.05 eV. A mode's diffusivity sums its couplings to the others by the heat flux, and we gave that sum's delta function a Gaussian's standard deviation of 0.39 to 0.4 meV, which is four spacings of the lower half of the modes. The modes have Bose–Einstein statistics, and the structure is frozen at every temperature. Anharmonicity, the long free paths of sound waves, any electrons' heat and a film's interfaces are left out.", "known_error": "It usually reads low, and it failed its check on changes. For about 35 chalcogenide glasses and films at room temperature, it gave a median of about 0.75 of the measured value, and 0.6 to 1.15 for eight in ten. Most bulk selenides read about 0.7, as did Ge₂Sb₂Te₅, the best-measured film, while one laboratory's films and two Te-rich glasses mostly read high. It followed the changes among bulk Ge–Ga–Se glasses, but among like tellurides it did worse than assuming none. Other temperatures are unchecked, and many such glasses soften or crystallise below 600 K.", "numerical_tests": "In tests on about ten chalcogenide cells, another k-point moved the value at 300 K by up to 4%, and the recommended 500 eV by about 1% at most. Leaving out the Born charges' forces lowered it by 2 to 6%. VASP's force constants, with our own sum, gave 7% more in one cell. Twice the atoms moved GeSe₂'s by −1 ± 3%.", "cautions": ["Some of these results are doubtful; see the notes after them."], "at_300_k_w_per_m_k": 0.149, "its_standard_error_over_the_cells": 0.004, "by_cell_at_300_k_w_per_m_k": {"1": 0.141, "2": 0.152, "3": 0.157, "4": 0.154, "5": 0.159, "6": 0.134}, "thermal_diffusivity_at_300_k_mm2_per_s": 0.119, "by_temperature_w_per_m_k": {"100 K": 0.136, "150 K": 0.144, "200 K": 0.147, "250 K": 0.148, "300 K": 0.149, "400 K": 0.15, "500 K": 0.151, "600 K": 0.151}, "notes_on_the_results": {"cautions": ["In cell 3, some interpolated modes away from Γ are imaginary, and are left out."]}}, "minimum_thermal_conductivity": {"method": "Cahill and Pohl's formula, for comparison, with the speeds of sound from Voigt's averages of VASP's r²SCAN+rVV10 elastic constants. For those a learned potential proposed how the ions follow a strain.", "known_error": "It reads high. For about 35 chalcogenides, the value at 300 K was a median 1.3 times the measured one, and 1.1 to 2.1 for eight in ten. Such cells' Young's moduli average about 14% under the measured ones, so the speeds are probably a little low.", "longitudinal_and_transverse_speeds_km_per_s": [2.3, 1.24], "at_300_k_w_per_m_k": 0.27, "at_high_temperature_w_per_m_k": 0.27}, "thermodynamics": {"method": "Our harmonic sums over the same r²SCAN+rVV10 modes of our DFT code, at constant volume.", "known_error": "They weren't checked against measurements. They leave out anharmonicity, expansion, the glass transition and the configurational entropy.", "heat_capacity_j_per_g_k": {"100 K": 0.214, "150 K": 0.253, "200 K": 0.275, "250 K": 0.287, "300 K": 0.295, "400 K": 0.303, "500 K": 0.308, "600 K": 0.31}, "vibrational_entropy_at_300_k_j_per_k_and_mole_of_atoms": 41.1, "zero_point_energy_mev_per_atom": 29.1}, "vibrations": {"method": "Our sums over the same harmonic r²SCAN+rVV10 modes and Allen–Feldman diffusivities of our DFT code, with the cells pooled. A participation ratio is 1 where all atoms share a mode's energy equally.", "known_error": "They weren't checked against measurements. In four cells of various glasses, VASP's wavenumbers agreed within about 5 cm⁻¹ (root mean square). So small a cell describes the lowest band poorly, and overstates a localised mode's participation ratio.", "columns": ["per cent of the modes", "their mean diffusivity in mm²/s", "per cent of the conductivity at 300 K", "their mean participation ratio at Γ", "per cent of the infrared intensity at Γ, by the Born charges of cells 2 and 3"], "by_wavenumber_per_cm": {"0 to 50": [18.1, 0.293, 47.5, 0.37, 5.8], "50 to 100": [24.9, 0.153, 34.1, 0.36, 12.2], "100 to 150": [16.7, 0.075, 11.0, 0.25, 13.4], "150 to 200": [13.1, 0.046, 5.1, 0.16, 22.2], "200 to 250": [4.6, 0.022, 0.8, 0.05, 9.0], "250 to 300": [6.0, 0.014, 0.7, 0.04, 10.9], "300 to 350": [7.3, 0.01, 0.5, 0.04, 11.9], "350 to 400": [4.3, 0.009, 0.3, 0.06, 7.9], "400 to 450": [2.2, 0.003, 0.0, 0.03, 5.2], "450 to 500": [2.3, 0.001, 0.0, 0.03, 1.0], "500 to 550": [0.5, 0.0, 0.0, 0.02, 0.5]}}, "run_times": ["r²SCAN+rVV10 relaxation, perturbation theory and Allen–Feldman sums in our DFT code, 4 runs (100 atoms): 606 to 766 s each on 16 vCPUs (AMD EPYC).", "r²SCAN+rVV10 relaxation, perturbation theory with a field and Allen–Feldman sums in our DFT code, 2 runs (100 atoms): 941 to 1,091 s each on 16 vCPUs (AMD EPYC)."]}